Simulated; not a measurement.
{"material": "amorphous Sc₀.₉La₀.₁O₁.₅ on GaN", "family": "amorphous insulators on GaN and silicon carbide", "design": {"channel": "GaN", "host": "Sc", "guest": "La", "share": 0.1, "nitrogen": 0}, "what": "one cell of amorphous Sc₀.₉La₀.₁O₁.₅", "formula": "La4Sc38O63", "method": "Quenched from the melt with the learned potential PET-MAD, which also gave the vibrations, and relaxed with its cell in r²SCAN (our DFT code). The gap with vibrations is from one snapshot, so its difference from the gap at rest is noisy. A gap is at Γ. It passes over one filled level for every 20 anions, and up to as many empty ones that are spread over fewer than ten atoms. Our DFT code is version 0.2.0, and VASP is version 6.6.1, in our patched build r10. PET-MAD gives forces in two ways, as the gradient of its energy and by a quicker direct prediction, which needn't agree with it. This cell was quenched with the gradient, and the glasses in the method's own check against measurements with the direct forces. The optical permittivity is from r²SCAN in VASP.", "check_against_measurements": {"summary": "Barriers for holes were compared with 18 photoemission values from three groups, mostly of simple oxides on GaN. A change of insulator within one group's values was 0.63 eV off, against 1.03 eV for predicting no change, but among the metal oxides alone it was hardly better than predicting no change. Barriers for electrons failed the same check (1.6 eV off, no better than no change), and oxynitrides, the interface's own dipole and the other properties are unchecked.", "properties": {"barrier for holes": {"bar": "missed, with an error in a change of 0.63 eV, where 0.5 was allowed and predicting no change gives 1.03", "least_change_taken_as_resolved": "0.65 eV"}}, "failed": {"barrier for electrons": "an error in a change of 1.63 eV, against a bar of 0.50 and 1.60 for predicting no change"}}, "known_limit": "Against 12 measured cases on GaN and SiC, ten of this method's conduction edges were within about 0.8 eV, as often high as low. MgO's was about 3 eV too low, and that of an oxide of Al and Ti 1.5 eV too high. So a change in the barrier for electrons between insulators was no better than predicting none.", "caveats": ["By our own rule, a cell is partly crystallised if its cations' strongest Bragg peak is over half a perfect crystal's. Glassy ones have 0.15 to 0.4 of it, and some lie between.", "The hybrid's gaps of these glasses can miss those of real films by about 2 eV either way. Silica's is 9.9 eV against a measured 8.9 (Afanas'ev and Stesmans, 2000), and MgO's barriers on GaN are 2.3 eV for holes and 0.1 for electrons, against a measured 1.2 and 2.8 (Supardan and colleagues, 2019)."], "quench_ps": 13.8, "partly_crystallised": false, "density_g_cm3": 3.99, "optical_permittivity_zz": 4.294, "gap_ev": {"r2scan": 4.161, "hse06": 5.355, "dielectric_dependent_pbe0": 5.952, "dielectric_dependent_pbe0_with_vibrations": 5.694}, "cations": {"La": {"anions_around": 7.25, "median_bond_angstrom": 2.516}, "Sc": {"anions_around": 5.711, "median_bond_angstrom": 2.104}}, "largest_force_left_ev_angstrom": 0.046, "structure_from_learned_potential": {"lattice_angstrom": [[11.057, 0.0, 0.0], [0.0, 11.057, 0.0], [0.0, 0.0, 11.057]], "sites_fractional": [["O", 0.4915, 0.5814, 0.0223], ["Sc", 0.0942, 0.3349, 0.6287], ["Sc", 0.6723, 0.0559, 0.1313], ["Sc", 0.8686, 0.5191, 0.8208], ["Sc", 0.3665, 0.2307, 0.4862], ["O", 0.7974, 0.2224, 0.4836], ["O", 0.0258, 0.4468, 0.4775], ["Sc", 0.8424, 0.2024, 0.6499], ["O", 0.2636, 0.0084, 0.1125], ["O", 0.4031, 0.7845, 0.6104], ["Sc", 0.9185, 0.011, 0.947], ["O", 0.1792, 0.9193, 0.91], ["O", 0.8451, 0.0106, 0.5978], ["Sc", 0.5848, 0.5379, 0.8619], ["O", 0.6261, 0.6986, 0.4407], ["O", 0.2333, 0.7173, 0.0732], ["O", 0.901, 0.6577, 0.4566], ["O", 0.4398, 0.8134, 0.9147], ["O", 0.5976, 0.0992, 0.9726], ["Sc", 0.7928, 0.7642, 0.0393], ["O", 0.0356, 0.3588, 0.0455], ["O", 0.1355, 0.7385, 0.5118], ["Sc", 0.3041, 0.3908, 0.7917], ["O", 0.9413, 0.3666, 0.7253], ["O", 0.708, 0.4623, 0.4566], ["O", 0.7013, 0.5009, 0.711], ["O", 0.6446, 0.9366, 0.4242], ["Sc", 0.0387, 0.9981, 0.6419], ["O", 0.5548, 0.26, 0.4605], ["O", 0.2012, 0.2922, 0.4893], ["O", 0.9643, 0.8996, 0.7827], ["Sc", 0.4972, 0.1234, 0.7004], ["Sc", 0.9736, 0.225, 0.162], ["Sc", 0.3034, 0.8798, 0.7813], ["O", 0.2751, 0.0907, 0.3804], ["O", 0.8595, 0.8859, 0.3236], ["O", 0.2817, 0.5598, 0.425], ["O", 0.2716, 0.4728, 0.9527], ["Sc", 0.2331, 0.6603, 0.2658], ["O", 0.1675, 0.2657, 0.8036], ["Sc", 0.5505, 0.0821, 0.3845], ["Sc", 0.5649, 0.9434, 0.8864], ["O", 0.0575, 0.1224, 0.9973], ["O", 0.3675, 0.3101, 0.3195], ["O", 0.9624, 0.8426, 0.0283], ["O", 0.3925, 0.7509, 0.2996], ["Sc", 0.1356, 0.8756, 0.0892], ["La", 0.7371, 0.4701, 0.097], ["O", 0.447, 0.0552, 0.54], ["Sc", 0.2436, 0.1066, 0.9469], ["Sc", 0.926, 0.5095, 0.3436], ["Sc", 0.3399, 0.6065, 0.6159], ["O", 0.5804, 0.3992, 0.2112], ["O", 0.6057, 0.9657, 0.7147], ["Sc", 0.2068, 0.407, 0.3378], ["Sc", 0.8281, 0.0488, 0.4106], ["O", 0.9494, 0.6477, 0.7154], ["Sc", 0.314, 0.1654, 0.2104], ["O", 0.1362, 0.8206, 0.269], ["O", 0.9547, 0.1212, 0.3062], ["Sc", 0.7873, 0.8979, 0.7278], ["Sc", 0.1219, 0.5094, 0.0595], ["O", 0.5784, 0.3742, 0.9416], ["O", 0.0598, 0.968, 0.464], ["O", 0.0054, 0.5931, 0.943], ["Sc", 0.5724, 0.8397, 0.5651], ["Sc", 0.0526, 0.7457, 0.8497], ["O", 0.2002, 0.4866, 0.6689], ["O", 0.7005, 0.1329, 0.2913], ["La", 0.2781, 0.8982, 0.466], ["O", 0.3947, 0.0446, 0.8318], ["O", 0.2141, 0.9676, 0.6535], ["Sc", 0.4242, 0.4075, 0.0781], ["Sc", 0.0061, 0.81, 0.3918], ["Sc", 0.7458, 0.6129, 0.5576], ["La", 0.4892, 0.5394, 0.352], ["Sc", 0.5931, 0.3776, 0.6039], ["Sc", 0.7037, 0.2339, 0.8992], ["O", 0.0753, 0.5459, 0.2463], ["O", 0.3375, 0.2398, 0.0426], ["O", 0.7043, 0.7589, 0.6573], ["Sc", 0.3422, 0.6448, 0.9296], ["Sc", 0.056, 0.5995, 0.5792], ["O", 0.7871, 0.6566, 0.196], ["O", 0.8697, 0.1413, 0.8256], ["Sc", 0.0999, 0.1492, 0.4079], ["O", 0.2229, 0.7105, 0.7905], ["O", 0.4212, 0.55, 0.7811], ["O", 0.4837, 0.0525, 0.2205], ["O", 0.8548, 0.3678, 0.2467], ["La", 0.4295, 0.8618, 0.1359], ["O", 0.1392, 0.2522, 0.2504], ["O", 0.6562, 0.8665, 0.1412], ["O", 0.6587, 0.2306, 0.7187], ["O", 0.8257, 0.1281, 0.0663], ["Sc", 0.7144, 0.7905, 0.3085], ["O", 0.0237, 0.1711, 0.5916], ["O", 0.4792, 0.5083, 0.5542], ["Sc", 0.7075, 0.3096, 0.3544], ["Sc", 0.997, 0.2748, 0.8898], ["O", 0.826, 0.3677, 0.9305], ["O", 0.7482, 0.8996, 0.9119], ["O", 0.7437, 0.6209, 0.9329], ["O", 0.4158, 0.2868, 0.6704], ["O", 0.3019, 0.4994, 0.1908]]}, "structure_after_r2scan": {"lattice_angstrom": [[10.973, -0.181, 0.161], [-0.181, 11.039, -0.264], [0.161, -0.264, 11.252]], "sites_fractional": [["O", 0.4834, 0.6002, 0.0143], ["Sc", 0.0918, 0.3367, 0.6294], ["Sc", 0.6736, 0.0564, 0.1291], ["Sc", 0.8694, 0.5172, 0.8155], ["Sc", 0.3668, 0.2358, 0.4852], ["O", 0.7957, 0.2192, 0.4928], ["O", 0.0323, 0.4443, 0.4833], ["Sc", 0.8417, 0.1975, 0.6555], ["O", 0.2592, 0.0061, 0.1124], ["O", 0.4044, 0.7873, 0.6123], ["Sc", 0.9219, 0.0113, 0.9456], ["O", 0.1734, 0.9095, 0.9128], ["O", 0.8422, 0.0073, 0.5984], ["Sc", 0.585, 0.5473, 0.8644], ["O", 0.6311, 0.6989, 0.4413], ["O", 0.2274, 0.7097, 0.071], ["O", 0.9098, 0.6548, 0.4674], ["O", 0.432, 0.8222, 0.9133], ["O", 0.6018, 0.1104, 0.9776], ["Sc", 0.7815, 0.7698, 0.036], ["O", 0.0262, 0.3623, 0.0528], ["O", 0.1471, 0.7287, 0.4808], ["Sc", 0.3015, 0.3956, 0.7866], ["O", 0.9348, 0.3603, 0.7254], ["O", 0.7352, 0.4643, 0.4453], ["O", 0.7037, 0.5024, 0.7075], ["O", 0.6379, 0.9387, 0.4251], ["Sc", 0.0364, 0.9995, 0.6428], ["O", 0.5581, 0.2632, 0.4541], ["O", 0.1997, 0.2892, 0.4876], ["O", 0.9612, 0.8989, 0.7804], ["Sc", 0.4898, 0.1243, 0.6978], ["Sc", 0.9789, 0.2204, 0.166], ["Sc", 0.2999, 0.8776, 0.7795], ["O", 0.2845, 0.0902, 0.3788], ["O", 0.8573, 0.8771, 0.3322], ["O", 0.2898, 0.5517, 0.4325], ["O", 0.2702, 0.4732, 0.9524], ["Sc", 0.2299, 0.6576, 0.2876], ["O", 0.1584, 0.2786, 0.7933], ["Sc", 0.5456, 0.08, 0.3806], ["Sc", 0.5561, 0.956, 0.8855], ["O", 0.0622, 0.13, 0.9862], ["O", 0.372, 0.315, 0.3243], ["O", 0.9566, 0.8419, 0.0228], ["O", 0.3949, 0.7519, 0.3039], ["Sc", 0.1308, 0.865, 0.0916], ["La", 0.7549, 0.4713, 0.1013], ["O", 0.4444, 0.0597, 0.5393], ["Sc", 0.2455, 0.0991, 0.9584], ["Sc", 0.9248, 0.4977, 0.3626], ["Sc", 0.3534, 0.603, 0.6161], ["O", 0.5731, 0.4146, 0.1873], ["O", 0.6017, 0.9725, 0.7159], ["Sc", 0.2083, 0.4019, 0.3396], ["Sc", 0.824, 0.0426, 0.4145], ["O", 0.9585, 0.6432, 0.7155], ["Sc", 0.3224, 0.1655, 0.2103], ["O", 0.1372, 0.8191, 0.2649], ["O", 0.9547, 0.1182, 0.3131], ["Sc", 0.7832, 0.9053, 0.7339], ["Sc", 0.1206, 0.5161, 0.0636], ["O", 0.5663, 0.3832, 0.9301], ["O", 0.065, 0.9617, 0.4675], ["O", 0.0094, 0.5886, 0.9403], ["Sc", 0.5763, 0.8411, 0.5666], ["Sc", 0.0503, 0.7457, 0.8499], ["O", 0.2065, 0.4875, 0.6648], ["O", 0.7033, 0.1242, 0.2944], ["La", 0.2823, 0.901, 0.4709], ["O", 0.3909, 0.0494, 0.833], ["O", 0.2099, 0.9635, 0.6599], ["Sc", 0.4217, 0.4178, 0.0694], ["Sc", 0.0059, 0.8041, 0.3885], ["Sc", 0.7442, 0.6155, 0.557], ["La", 0.4918, 0.5312, 0.3482], ["Sc", 0.5942, 0.3754, 0.6069], ["Sc", 0.6872, 0.2464, 0.891], ["O", 0.0726, 0.5447, 0.2557], ["O", 0.3375, 0.24, 0.0486], ["O", 0.702, 0.7626, 0.6598], ["Sc", 0.3361, 0.6491, 0.9228], ["Sc", 0.0685, 0.6026, 0.5761], ["O", 0.7726, 0.6665, 0.1859], ["O", 0.8641, 0.1375, 0.828], ["Sc", 0.103, 0.1409, 0.4073], ["O", 0.2209, 0.7081, 0.7821], ["O", 0.423, 0.5542, 0.778], ["O", 0.4843, 0.0522, 0.216], ["O", 0.8607, 0.3581, 0.2483], ["La", 0.4251, 0.851, 0.1366], ["O", 0.1456, 0.2431, 0.2512], ["O", 0.6503, 0.8705, 0.1438], ["O", 0.6535, 0.2309, 0.7158], ["O", 0.8406, 0.1127, 0.0802], ["Sc", 0.7032, 0.7939, 0.3051], ["O", 0.023, 0.1681, 0.5889], ["O", 0.4977, 0.5102, 0.5526], ["Sc", 0.7232, 0.2981, 0.3629], ["Sc", 0.9949, 0.2782, 0.8922], ["O", 0.8215, 0.3683, 0.9274], ["O", 0.737, 0.9036, 0.9147], ["O", 0.7475, 0.6185, 0.9327], ["O", 0.4183, 0.2916, 0.6668], ["O", 0.3025, 0.5013, 0.1967]]}, "run_times": ["r²SCAN and HSE06 on the channel's crystal in our DFT code (4 atoms): 11 s on 16 vCPUs (Intel Xeon).", "melt and quench of the insulator on the channel with PET-MAD, 10 runs (287 atoms): 1,074 to 1,671 s each on 16 vCPUs (AMD EPYC, Intel Xeon).", "r²SCAN relaxation of the stack in our DFT code, 10 runs (377 atoms): 368 to 923 s each on 16 vCPUs (Intel Xeon).", "melt, quench and vibrations of the glass with PET-MAD, on its energy's gradient, 6 runs (105 atoms): 2,249 to 2,379 s each on 4 vCPUs (Intel Xeon).", "r²SCAN relaxation of the glass in our DFT code, 6 runs (105 atoms): 105 to 417 s each on 16 vCPUs (AMD EPYC, Intel Xeon).", "levels of the glass in our DFT code, once with HSE06 and twice with dielectric-dependent PBE0, 6 runs (105 atoms): 243 to 606 s each on 16 vCPUs (AMD EPYC, Intel Xeon)."]}